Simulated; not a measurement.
{"title": "S in place of Ge, by its depth in Ge(111)-2×2 with adatoms", "sort": "surface segregation", "process": "epitaxy on Ge from the vapour, or its doping, pretreatment or contamination", "equation": "S (deep) + Ge (shallow) → S (shallow) + Ge (deep)", "surface": "Ge(111)-2×2 with adatoms: one adatom over a second-layer atom (the T4 site) and one rest atom in each 2×2 unit, as a model of the clean face's larger reconstruction. It is clean.", "series": [{"series": "surface segregation, as the dopant changes (crystal: Ge; face: (111)-2×2 with adatoms; cover: none)", "what_changes": "the dopant", "here": "S"}, {"series": "surface segregation, as the crystal changes (dopant: S; face: (111)-2×2 with adatoms; cover: none)", "what_changes": "the crystal", "here": "Ge"}, {"series": "surface segregation, as the face changes (dopant: S; crystal: Ge; cover: none)", "what_changes": "the face", "here": "(111)-2×2 with adatoms"}], "method": {"slab": "The slab has 10 atomic layers, and was built at the bulk's r²SCAN+rVV10 lattice constants. Its lowest two layers are held, as is the underside's ending of H. The top's reconstruction and cover were chosen, and weren't tested against others. The dopant was relaxed from the lattice's sites, and from those with four neighbours in the lattice also with one bond stretched. No other form, such as an interstitial, was searched for. For this record DFT relaxed all but the 36 held atoms of the slab's 135 (Ge₁₂₂H₁₂S), in a periodic cell of 13.86 by 13.86 Å at 60° (1.66 nm²) that is 30 Å high.", "dft": "Plane-wave PAW DFT in our DFT code, with a cutoff of 510 eV (around which the plane waves fade out), a 2×2 mesh of k-points shifted from Γ by 0.5 and 0.5 of a step, Gaussian smearing of 0.02 eV and a dipole correction. Structures were converged on r²SCAN+rVV10's own forces, to 0.03 eV/Å unless a doubt says otherwise, by our optimiser, in which a learned potential only chooses the next point. Each energy is then a single point with a search for lower electronic states, magnetic ones included. The values in HSE06-D3(BJ), rev-vdW-DF2 and RPBE are such single points on r²SCAN+rVV10's structures, and not those methods' own minima or saddles. RPBE has no dispersion term, so can put a state that dispersion binds, as it does a large adsorbed molecule, far too high.", "search": "Each slab was relaxed by DFT from the built lattice, with no search for rebuilt forms, so a lower form may exist."}, "known_errors": ["This sort of step missed our check against measurements. Against 6 measured segregation enthalpies on Si(001) and Ge(001), r²SCAN+rVV10 was off by 0.29 eV on average (53% of their mean size), and too low in 4. On the same structures the error was 0.30 eV (53%) in HSE06-D3(BJ), 0.26 eV (47%) in rev-vdW-DF2, 0.28 eV (51%) in RPBE. Of 9 differences over 0.3 eV between those cases, r²SCAN+rVV10 had the right sign in 8, and was off by 0.39 eV (72%) on average. The references are all one laboratory's, from growth that may not have reached equilibrium, and no compound was checked.", "On our structures, mostly of non-metals, VASP's single points repeated 133 of r²SCAN+rVV10's barriers to 0.008 eV on average (1% of their mean size), and 159 reaction energies to 0.012 eV (1%). A finer k-mesh moved such values by under 0.01 eV on average (under 1%), and by 0.17 eV at most.", "Segregation energies can depend more on the k-mesh than that average, where the dopant gives a carrier. A dopant can also give its carrier to the surface's own states, and its energy then needn't have levelled off by the deep reference's layer.", "Energies are electronic ones, extrapolated to no smearing, with no zero-point, thermal or entropy terms and no spin–orbit coupling. They hold for this slab and coverage, and the slab's size wasn't varied for this case."], "doubts": ["Some of these results are doubtful; see the notes after them."], "values": [{"quantity": "segregation energy to an adatom's place", "definition": "The neutral slab's energy with the S atom there, less that with it in the sixth atomic layer, so it's negative where the shallower site is favoured. There is one S atom to 166 Å² of the face, so neither state is the dilute bulk's. Where a layer has several such sites, the lowest counts.", "eV": {"r²SCAN+rVV10": -1.65, "HSE06-D3(BJ)": -1.82, "rev-vdW-DF2": -1.32, "RPBE": -1.39}, "agreement": "The slab's 3 methods with dispersion agree on the sign, and span 0.50 eV, or 30% of r²SCAN+rVV10's value. RPBE, without dispersion, has the same sign as r²SCAN+rVV10."}, {"quantity": "segregation energy to the top atomic layer (a site that bears an adatom)", "definition": "As for the value before, at this site.", "eV": {"r²SCAN+rVV10": -1.75, "HSE06-D3(BJ)": -1.93, "rev-vdW-DF2": -1.42, "RPBE": -1.49}, "agreement": "The slab's 3 methods with dispersion agree on the sign, and span 0.51 eV, or 29% of r²SCAN+rVV10's value. RPBE, without dispersion, has the same sign as r²SCAN+rVV10."}, {"quantity": "segregation energy to the top atomic layer (a threefold site)", "definition": "As for the value before, at this site.", "eV": {"r²SCAN+rVV10": -2.04, "HSE06-D3(BJ)": -2.18, "rev-vdW-DF2": -1.73, "RPBE": -1.87}, "agreement": "The slab's 3 methods with dispersion agree on the sign, and span 0.45 eV, or 22% of r²SCAN+rVV10's value. RPBE, without dispersion, has the same sign as r²SCAN+rVV10."}, {"quantity": "segregation energy to the second atomic layer", "definition": "As for the value before, at this site.", "eV": {"r²SCAN+rVV10": -1.69, "HSE06-D3(BJ)": -1.98, "rev-vdW-DF2": -1.53, "RPBE": -1.63}, "agreement": "The slab's 3 methods with dispersion agree on the sign, and span 0.45 eV, or 27% of r²SCAN+rVV10's value. RPBE, without dispersion, has the same sign as r²SCAN+rVV10."}, {"quantity": "segregation energy to the third atomic layer", "definition": "As for the value before, at this site.", "eV": {"r²SCAN+rVV10": -1.18, "HSE06-D3(BJ)": -1.33, "rev-vdW-DF2": -1.1, "RPBE": -1.16}, "agreement": "The slab's 3 methods with dispersion agree on the sign, and span 0.23 eV, or 19% of r²SCAN+rVV10's value. RPBE, without dispersion, has the same sign as r²SCAN+rVV10."}], "states": {"about": "All of these are r²SCAN+rVV10's, unless a key names another method. An atom's number is its place in the cell, and a bonded neighbour is any atom within about 1.3 times the sum of the covalent radii, which at a saddle can be a mere contact. Bader's charges are left out where their basins were doubtful, and on a slab with covalent bonds between like atoms, where their signs can mislead. Löwdin's are on another scale, and are too positive by the electrons that their orbitals miss, as their mean shows. Atoms' moments are Hirshfeld's. A slab's gap and edges are those of the whole thin slab at its k-points, surface states and underside included, so they aren't the material's own. Those points omit Γ, so they can overstate even the slab's gap, and serve only to compare states. The dipole is the whole cell's, and is positive where its positive end is on top.", "each": [{"state": "S in an adatom's place", "formula": "Ge₁₂₂H₁₂S", "forms_relaxed_by_dft": 1, "bonded_neighbours_Å": {"S134": "Ge6 2.57, Ge4 2.57, Ge2 2.58"}, "loewdin_charges_e": {"S134": -0.19, "mean of all atoms": 0.03}, "gap_eV": {"r²SCAN+rVV10": 0.57, "HSE06-D3(BJ)": 0.83}, "band_edges_from_the_vacuum_eV": {"r²SCAN+rVV10": {"highest_filled": -4.91, "lowest_empty": -4.35}, "HSE06-D3(BJ)": {"highest_filled": -4.99, "lowest_empty": -4.16}}, "dipole_e_Å": -0.34, "positions_Å": "Ge2 9.38 0.24 21.17; Ge4 12.42 2.00 21.17; Ge6 9.38 3.76 21.18; S134 10.39 2.00 22.76"}, {"state": "S in the top atomic layer (a site that bears an adatom)", "formula": "Ge₁₂₂H₁₂S", "forms_relaxed_by_dft": 2, "bonded_neighbours_Å": {"S6": "Ge16 2.42, Ge20 2.43, Ge17 2.43"}, "loewdin_charges_e": {"S6": -0.15, "mean of all atoms": 0.03}, "gap_eV": {"r²SCAN+rVV10": 0.49, "HSE06-D3(BJ)": 0.76}, "band_edges_from_the_vacuum_eV": {"r²SCAN+rVV10": {"highest_filled": -4.77, "lowest_empty": -4.28}, "HSE06-D3(BJ)": {"highest_filled": -4.84, "lowest_empty": -4.08}}, "dipole_e_Å": -0.29, "positions_Å": "S6 9.14 4.17 21.19; Ge16 10.30 2.16 20.47; Ge17 6.79 3.94 20.62; Ge20 10.52 6.09 20.62"}, {"state": "S in the top atomic layer (a threefold site)", "formula": "Ge₁₂₂H₁₂S", "forms_relaxed_by_dft": 1, "bonded_neighbours_Å": {"S3": "Ge15 2.39, Ge14 2.40, Ge17 2.41"}, "loewdin_charges_e": {"S3": -0.12, "mean of all atoms": 0.03}, "gap_eV": {"r²SCAN+rVV10": 0.29, "HSE06-D3(BJ)": 0.5}, "band_edges_from_the_vacuum_eV": {"r²SCAN+rVV10": {"highest_filled": -4.64, "lowest_empty": -4.35}, "HSE06-D3(BJ)": {"highest_filled": -4.68, "lowest_empty": -4.18}}, "dipole_e_Å": -0.28, "positions_Å": "S3 5.78 2.00 21.40; Ge14 6.99 0.04 20.70; Ge15 3.51 2.00 20.67; Ge17 6.98 3.95 20.70"}, {"state": "S in the second atomic layer", "formula": "Ge₁₂₂H₁₂S", "forms_relaxed_by_dft": 4, "bonded_neighbours_Å": {"S16": "Ge28 2.30, Ge6 2.48, Ge2 2.48, Ge4 2.48"}, "loewdin_charges_e": {"S16": 0.01, "mean of all atoms": 0.03}, "gap_eV": {"r²SCAN+rVV10": 0.59, "HSE06-D3(BJ)": 0.86}, "band_edges_from_the_vacuum_eV": {"r²SCAN+rVV10": {"highest_filled": -4.85, "lowest_empty": -4.26}, "HSE06-D3(BJ)": {"highest_filled": -4.92, "lowest_empty": -4.07}}, "dipole_e_Å": -0.29, "positions_Å": "Ge2 9.37 0.22 21.45; Ge4 12.45 2.00 21.45; Ge6 9.36 3.78 21.45; S16 10.39 2.01 20.06; Ge28 10.39 2.00 17.76"}, {"state": "S in the third atomic layer", "formula": "Ge₁₂₂H₁₂S", "forms_relaxed_by_dft": 4, "bonded_neighbours_Å": {"S28": "Ge38 2.43, Ge42 2.44, Ge40 2.44, Ge16 2.60"}, "loewdin_charges_e": {"S28": -0.08, "mean of all atoms": 0.03}, "gap_eV": {"r²SCAN+rVV10": 0.55, "HSE06-D3(BJ)": 0.84}, "band_edges_from_the_vacuum_eV": {"r²SCAN+rVV10": {"highest_filled": -5.02, "lowest_empty": -4.47}, "HSE06-D3(BJ)": {"highest_filled": -5.11, "lowest_empty": -4.27}}, "dipole_e_Å": -0.52, "positions_Å": "Ge16 10.39 2.01 20.08; S28 10.39 2.00 17.47; Ge38 11.61 -0.10 17.29; Ge40 7.97 2.00 17.29; Ge42 11.61 4.10 17.29"}, {"state": "S in the sixth atomic layer", "formula": "Ge₁₂₂H₁₂S", "forms_relaxed_by_dft": 4, "bonded_neighbours_Å": {"S63": "Ge75 2.41, Ge53 2.48, Ge52 2.58, Ge49 2.59"}, "loewdin_charges_e": {"S63": -0.07, "mean of all atoms": 0.03}, "moments_muB": {"cell": 0.0, "Ge134": 0.17, "Ge133": -0.14}, "gap_eV": {"r²SCAN+rVV10": 0.16, "HSE06-D3(BJ)": 0.28}, "band_edges_from_the_vacuum_eV": {"r²SCAN+rVV10": {"highest_filled": -4.62, "lowest_empty": -4.46}, "HSE06-D3(BJ)": {"highest_filled": -4.6, "lowest_empty": -4.32}}, "dipole_e_Å": -0.62, "positions_Å": "Ge49 4.59 -0.05 14.93; Ge52 8.13 2.00 14.93; Ge53 4.62 4.00 14.87; S63 5.76 2.03 13.91; Ge75 5.76 2.02 11.50"}]}, "notes_on_the_results": {"doubts": ["As DFT relaxed the state “S in the top atomic layer (a site that bears an adatom)”, S6–Ge134 parted.", "As DFT relaxed the state “S in the second atomic layer”, S16–Ge134 parted.", "The slab is bonded otherwise in the state “S in the top atomic layer (a site that bears an adatom)” than in “S in the sixth atomic layer” (S6–Ge134 parted), so the energy between them includes that rebuilding.", "The slab is bonded otherwise in the state “S in the second atomic layer” than in “S in the sixth atomic layer” (S16–Ge134 parted), so the energy between them includes that rebuilding.", "In the state “S in an adatom's place”, Ge16–S134 has opened to 2.93 Å, so the dopant doesn't have all of that site's bonds."]}, "run_times": ["r²SCAN+rVV10 relaxation in our DFT code, with the learned potential PET-MAD choosing the steps, 16 runs (135 atoms): 327 to 1,880 s each on 16 vCPUs (AMD EPYC, Intel Xeon).", "r²SCAN+rVV10 single point in our DFT code, with a search for lower electronic states, 16 runs (135 atoms): 480 to 2,618 s each on 16 vCPUs (AMD EPYC, AMD EPYC 9755, Intel Xeon, Intel Xeon 6975P-C).", "r²SCAN+rVV10 relaxation in our DFT code, with the learned potential PET-MAD choosing the steps, 4 runs (135 atoms): 490 to 1,961 s each on 32 vCPUs (AMD EPYC, Intel Xeon).", "r²SCAN+rVV10 single point in our DFT code, with a search for lower electronic states, 4 runs (135 atoms): 957 to 2,581 s each on 32 vCPUs (AMD EPYC, Intel Xeon).", "rev-vdW-DF2 single point in our DFT code, with a search for lower electronic states, 5 runs (135 atoms): 329 to 969 s each on 16 vCPUs (AMD EPYC, Intel Xeon).", "RPBE single point in our DFT code, with a search for lower electronic states, 5 runs (135 atoms): 291 to 576 s each on 16 vCPUs (AMD EPYC, Intel Xeon, Intel Xeon 6975P-C).", "HSE06-D3(BJ) single point in our DFT code, with a search for lower electronic states, 6 runs (135 atoms): 44 to 54 s each on one H100.", "rev-vdW-DF2 single point in our DFT code, with a search for lower electronic states (135 atoms): 1,493 s on 32 vCPUs (Intel Xeon).", "RPBE single point in our DFT code, with a search for lower electronic states (135 atoms): 434 s on 32 vCPUs (AMD EPYC)."]}